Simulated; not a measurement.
{"formula": "Y7InS5", "space_group": "Cmcm", "property": "band gap", "method": {"name": "HSE06, without phonons or spin–orbit coupling", "program": "dft", "known_error": "In our tests HSE06 closed several narrow gaps, of up to 0.3 eV, and an optical one of 0.75 eV. A zero can also be false where the real crystal has a lower symmetry."}, "notes": ["The calculation keeps the crystal's symmetry, so it could miss a gap that needs orbitals or charges to order, or atoms to pair."], "structure": {"cell": {"a": 3.933, "b": 13.066, "c": 23.476}, "sites": [["Y", "4c", 0, 0.4843, 0.25], ["Y", "8f", 0, 0.0941, 0.6104], ["Y", "8f", 0, 0.1758, 0.172], ["Y", "8f", 0, 0.363, 0.5354], ["In", "4c", 0, 0.8019, 0.25], ["S", "4a", 0, 0, 0], ["S", "8f", 0, 0.2731, 0.0699], ["S", "8f", 0, 0.4567, 0.6387]], "relaxed_in": "r²SCAN", "starting_structure": "a calculated one from the Alexandria database"}, "values": {"band_gap_eV": 0.0, "band_gap_with_spin_orbit_eV": null}, "ground_state": {"method": "r²SCAN", "program": "dft", "energy_above_hull_meV_per_atom": 3, "band_gap_eV": 0.0, "magnetic_order": "none"}, "notes_on_the_results": {"notes": ["HSE06 with spin–orbit coupling wasn't run, since so plain a metal would have no gap with it either."]}, "run_times": {"this_property": ["HSE06 single point with band energies (26 atoms, 20 k-points, bands at 12 k-points): 71 s on 32 vCPUs (Intel Xeon)."]}}